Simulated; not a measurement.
{"formula": "CaPdIO6", "space_group": "P-31c", "property": "band gap", "method": {"name": "HSE06, without phonons or spin–orbit coupling", "program": "dft", "known_error": "In our one test on a magnet of a 4d or 5d metal HSE06's gap was about 2 eV wider than the measured one, and in 44 magnetic insulators of 3d metals it missed by 0.7 eV on average."}, "notes": ["Whether the gap is direct is judged in the zone of the magnetic cell, which is twice as large as the crystal's primitive cell and folds its bands.", "Spin–orbit coupling, which is left out, may change this gap.", "The remaining notes are on the crystal's structure and ground state.", "r²SCAN can choose the wrong magnetic order, or give one to a crystal that really has none."], "caution": "The crystal's structure or ground state is in some doubt; see the notes after the results.", "structure": {"cell": {"a": 5.259, "c": 9.911}, "sites": [["Ca", "2b", 0, 0, 0], ["Pd", "2c", "1/3", "2/3", 0.25], ["I", "2d", "2/3", "1/3", 0.25], ["O", "12i", 0.0293, 0.3788, 0.6418]], "relaxed_in": "r²SCAN", "starting_structure": "a calculated one from the Alexandria database"}, "values": {"band_gap_eV": 2.18, "gap_type": "direct", "least_direct_gap_eV": 2.18, "band_gap_with_spin_orbit_eV": null, "sizes_of_the_largest_moments_within_atomic_spheres_μB": {"Pd": 0.58}}, "ground_state": {"method": "r²SCAN", "program": "dft", "energy_above_hull_meV_per_atom": 29, "band_gap_eV": 0.82, "band_gap_with_spin_orbit_eV": 0.81, "magnetic_order": "antiferromagnetic"}, "notes_on_the_results": {"notes": ["HSE06 with spin–orbit coupling isn't set up here for magnets. The change that the coupling makes in r²SCAN would leave a gap of 2.17 eV, but what it does to this partly filled shell there needn't hold in HSE06.", "The remaining notes are on the crystal's structure and ground state.", "A distortion to a lower symmetry strains the crystal by up to 1.7% and shifts atoms by up to 0.07 Å, which is averaged out in the structure that is given."]}, "run_times": {"this_property": ["HSE06 single point with band energies (36 atoms, 16 k-points, bands at 6 k-points, spin-polarised): 52 s on 16 vCPUs (AMD EPYC)."]}}